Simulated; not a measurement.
{"formula": "Sr2NbVO6", "space_group": "C2/m", "property": "refractive index and optical absorption", "method": {"name": "r²SCAN+U by independent particles, moved to HSE06's gap, without excitons, local fields, phonons or spin–orbit coupling", "program": "dft", "known_error": "We have no test on magnets, and in our tests on 54 other crystals with direct gaps over 1.2 eV, it missed the refractive index measured below the gap by 3% on average."}, "notes": ["HSE06 can hold up moments and open a false gap in a compound that is really a metal, as many with one d electron or a mixed valence are.", "The onsets share the error of HSE06's gap. In our tests on seven magnetic oxides of Ti or V, HSE06's gap was 0.9 to 2.2 eV wider than the measured one.", "The remaining notes are on the crystal's structure and ground state.", "The crystal's structure is within 0.1 Å of space group I4/m.", "In our tests on oxides, the gap in r²SCAN with a U missed measured ones by 0.5 eV on average, and was about as often too wide as too narrow.", "r²SCAN+U can choose the wrong magnetic order, or give one to a crystal that really has none."], "caution": "Some of these results are doubtful; see the notes after them.", "values": {"refractive_index_at_long_wavelengths": 2.26, "electronic_permittivity": 5.09, "refractive_index_at_589_nm": 2.43, "refractive_index_at_589_nm_by_polarisation": {"along b": 2.35, "along a": 2.45, "along c": 2.5}, "birefringence_at_long_wavelengths": 0.051, "birefringence_at_589_nm": 0.146, "abbe_number": null, "onset_of_direct_absorption_at_1_per_μm_eV": 2.64, "onset_above_band_gap_eV": 0.64, "onset_of_direct_absorption_at_10_per_μm_eV": 2.69, "direct_absorption_at_589_nm_per_μm": 0, "efficiency_of_an_ideal_solar_cell_0.5_μm_thick_by_direct_absorption_percent": 7.5}, "structure": {"cell": {"a": 7.921, "b": 7.999, "c": 7.852, "beta": 90.01}, "sites": [["Sr", "8j", 0.2497, 0.2498, 0.2498], ["Nb", "2a", 0, 0, 0], ["Nb", "2d", 0, 0.5, 0.5], ["V", "2b", 0, 0.5, 0], ["V", "2c", 0, 0, 0.5], ["O", "4g", 0, 0.2454, 0], ["O", "4h", 0, 0.249, 0.5], ["O", "4i", 0.0314, 0, 0.7489], ["O", "4i", 0.2508, 0, 0.0313], ["O", "4i", 0.2546, 0, 0.4675], ["O", "4i", 0.4681, 0, 0.7508]], "relaxed_in": "r²SCAN+U (U = 1 eV on V)", "starting_structure": "a calculated one from the Alexandria database"}, "ground_state": {"method": "r²SCAN+U", "program": "dft", "energy_above_hull_meV_per_atom": 0, "magnetic_order": "antiferromagnetic"}, "notes_on_the_results": {"notes": ["Every transition is moved up by 1.25 eV, which makes the least direct gap 2.20 eV, as in HSE06. The band gap in HSE06 is 2.00 eV, and without phonons nothing is absorbed between the two.", "The transition across r²SCAN+U's least direct gap is forbidden or nearly so: its Kane energy 2|p|²/m is under 0.01 eV. The first transition at that point whose mean Kane energy is 1 eV or more lies 1.56 eV higher.", "Direct absorption that is under 1 per μm, but can still matter in a thick piece, begins at the least direct gap of 2.20 eV.", "Some polarisation reaches 1 per μm at 2.63 eV, but from 3.08 to 3.26 eV none does, and only at 3.35 eV do they all. The first polarisation lies at 11° from c and the last along b, 90° apart. In between, the strongest absorption falls back to 0.14 per μm, at 3.13 eV.", "Up to 9 eV, the mean ε₂, smoothed, has peaks of 3.7 at 2.8 eV, 6.6 at 3.8 eV, 6.8 at 6.6 eV and 4.7 at 7.7 eV.", "The mean index rises by 0.3274 from 656 to 486 nm, for an Abbe number of 4.4, which doesn't count, since the crystal absorbs at or near those wavelengths.", "Sunlight (AM1.5G) offers 14.6 mA/cm² above the band gap of 2.00 eV, of which a film 500 nm thick on a mirror, with no reflection at its front, absorbs 4.9 by direct transitions. With only the radiative loss of a perfect absorber with that gap, a film's efficiency would be 7.5%. That is as uncertain as the absorption near the edge.", "The shift exceeds the gap that it corrects, so the strength of the absorption near the edge is uncertain. Where that absorption is strong, the index is uncertain too, even at long wavelengths. In a magnet one shift for all transitions is crude, and those within an ion's own shell, which colour many such crystals, are missing.", "A weaker band lies below the main absorption, and the onset at 1 per μm may be either's.", "The remaining notes are on the crystal's structure and ground state.", "The crystal's relaxation began in space group P2_1/c with 20 atoms in the primitive cell, and didn't keep that symmetry."]}, "run_times": {"this_property": ["HSE06 single point (40 atoms, 16 k-points, spin-polarised): 2.2 min on 32 vCPUs (AMD EPYC).", "r²SCAN+U single point with independent-particle optics, 2 runs (40 atoms, 96 k-points, spin-polarised): 3.2 min (1 k-point for the optics, 130 empty bands) and 1.8 h (191 empty bands) on 16 vCPUs (AMD EPYC).", "Together these used 31 vCPU-hours."]}}